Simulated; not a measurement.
{"film": "amorphous In–Ga–Zn oxide (In:Ga:Zn = 3:1:1)", "defect": "one added H", "method": "Plane-wave PAW DFT in VASP 6.6.1, with the potentials In_d, Ga_d_GW, Zn, O and H, at 450 eV, in a periodic amorphous cell of about 72 metal atoms, made self-consistent at the one k-point (¼, ¼, ¼). Each run begins with a rough one in PBEsol, which in a charged cell gives a BRMIX warning, as it starts from neutral atoms. Every run is a single point at a structure that r²SCAN relaxed in our DFT code, in a cell that a learned potential had quenched. A defect's structure is a minimum from a search about one site. It needn't be the lowest there, nor its charge the stable one. The cell has one defect for about 100 O, and a uniform background cancels any charge. Its O are matched to the perfect film's by the least movement, which also names any vacant site, and a distance from the defect is from the nearest of that site and its H. r²SCAN and LAK are meta-GGAs, and HSE06 is a screened hybrid. A quadrupole coupling, as NMR sees it, is C_Q = eQV_zz/h, where V_zz is the largest principal value in size of the electric field gradient at the nucleus, with the atoms at rest and no spin. η is that tensor's asymmetry, from 0 to 1, and near 1 the sign of C_Q means little. Q is 2.85783 for ²H, −25.58 for ¹⁷O, 772 for ¹¹⁵In, 107 for ⁷¹Ga and 122 for ⁶⁷Zn, in mb (Pyykkö, Mol. Phys. 116, 1328, 2018), the last good to 8%. The cores are frozen, so their polarisation is left out. The atoms described are any H, any hydroxyl's O, the nearest metal to any H on metal and, where electrons are trapped, the nearby metal or pair of metals whose spheres gain most s electrons in r²SCAN. Beside an H, those must also match the metals that hold the electrons in our DFT code. If that leaves no O or no metal, the most changed one is added, which is that within 4 Å whose 1s level the defect moves most, up or down. In, Ga and Zn count as bonded to O within 2.65, 2.35 and 2.5 Å, and to H within 2.45, 2.2 and 2.25, and H to O within 1.3.", "film's_making": "The film is modelled by 8 cubic, periodic and stoichiometric cells of 168 atoms, with no surface and no hydrogen of their own. A learned potential cooled each from a melt, at 10 K/ps from 1,900 to 700 K, at no pressure. r²SCAN relaxed the cells to zero pressure, though a cube keeps a shear stress of about 1 GPa, and aged them: it put a vacancy (neutral, and +2) or a proton at each O, or a hydride beside each metal atom, relaxed, undid that and relaxed again, and kept any form that was over 0.04 eV lower with no O–O or metal–metal bond. A wider search can still find lower ones. A sputtered or ALD film isn't made so, and its structure may differ.", "known_errors": "Against PySCF's r²SCAN with all electrons in 11 small molecules, the gradients at In, Ga and Zn were on average 10 to 12% too small with the usual potentials, and 2 to 4% with semicore ones, which free the next s and p shells. With either they were about 4% too small at O, and 3% too large at H. In four cells of amorphous InGaZnO₄, semicore potentials raised In's by 10%, Ga's by 9% and Zn's by 4%. No value here is corrected for that. In five defects' cells with the usual potentials, a cutoff of 600 eV or four k-points moved an element's in r²SCAN by under 1% on average. No larger cell was tried, and no second code has repeated a film.", "lab_check": "Against seven measured couplings of Zn, Ga and O in crystalline oxides and hydroxides, r²SCAN's median miss was 20%, which misses our bar of 15%, LAK's 20% and HSE06's 18%. r²SCAN's were 20 to 26% too small at three Ga, 43% at the one Zn, and up to 17% too large at three O. With semicore potentials, which we tried afterwards, its median miss was 18%. We found none at In or H, or in a film.", "series": "Quadrupole couplings: added H atoms in amorphous In–Ga–Zn oxide (In:Ga:Zn = 3:1:1)", "cell": {"name": "cell 3, site 154", "atoms_with_no_defect": "In42 Ga14 Zn14 O98", "side_Å": 13.0, "film's_density_g/cm³": 6.27}, "charge": "+1", "hydrogen_is": "a hydroxyl", "atoms_within_4_Å_of_the_defect_or_described_below,_by_their_numbers_in_this_cell,_xyz_in_Å": "H 168: 0.00 0.00 0.00; O 120: -0.80 0.54 0.09; In 24: -1.59 0.36 -2.02; In 13: 0.14 2.37 1.08; O 79: 1.15 1.19 2.42; O 90: 0.28 0.96 -2.77; O 85: 1.33 -1.81 -1.91; O 127: 1.80 2.41 -0.38; In 28: -2.61 -0.99 1.21; Ga 43: 0.33 -0.22 3.21; O 150: 1.13 -1.71 2.53; O 154: -3.01 -0.95 -0.84; O 119: -1.58 -2.91 0.76; O 80: -1.45 -0.67 3.04; O 75: -1.25 -1.81 -2.99; In 3: 1.55 -0.48 -3.42; Zn 63: 2.67 -2.61 -0.85; In 31: -2.20 -2.88 -1.42; O 142: -1.58 2.68 2.34; O 112: 3.77 0.47 0.95; O 74: -0.41 3.89 -0.24", "nuclei": [{"nucleus": "²H of atom 168", "is": "a hydroxyl's H", "neighbours_(and_how_many_O_each_metal_has)": "nearest O at 0.972 and 2.93 Å; its O has In at 2.27 Å (6 O), In at 2.28 Å (6 O), In at 2.62 Å (6 O)", "C_Q_MHz": {"r²SCAN": 0.291, "LAK": 0.291, "HSE06": 0.292}, "η": {"r²SCAN": 0.05, "LAK": 0.05, "HSE06": 0.05}}, {"nucleus": "¹⁷O of atom 120", "is": "a hydroxyl's O", "neighbours_(and_how_many_O_each_metal_has)": "In at 2.27 Å (6 O), In at 2.28 Å (6 O), In at 2.62 Å (6 O); H at 0.972 Å", "from_the_defect_Å": 0.97, "in_the_perfect_film": "In at 2.08 Å (5 O), In at 2.11 Å (6 O), In at 2.16 Å (5 O)", "moved_from_there_Å": 0.25, "in_the_perfect_film_in_r²SCAN": {"C_Q_MHz": 5.25, "η": 0.28}, "C_Q_MHz": {"r²SCAN": -6.28, "LAK": -6.6, "HSE06": -6.19}, "η": {"r²SCAN": 0.52, "LAK": 0.45, "HSE06": 0.57}}, {"nucleus": "¹¹⁵In of atom 28", "is": "the most changed metal within 4 Å", "neighbours": "O at 2.09, 2.10, 2.19, 2.22, 2.32 and 2.62 Å; nearest metal Zn at 2.98 Å", "from_the_defect_Å": 3.04, "in_the_perfect_film": "O at 2.09, 2.13, 2.16, 2.20 and 2.25 Å; nearest metal Zn at 2.94 Å", "moved_from_there_Å": 0.36, "in_the_perfect_film_in_r²SCAN": {"C_Q_MHz": -192, "η": 0.84}, "C_Q_MHz": {"r²SCAN": 295, "LAK": 293, "HSE06": 309}, "η": {"r²SCAN": 0.57, "LAK": 0.55, "HSE06": 0.57}}], "other_atoms_within_4_Å": {"columns": "the atom (and its neighbours), its distance from the defect in Å, C_Q in MHz in the perfect film in r²SCAN, the same here in r²SCAN, LAK and HSE06, and η here in r²SCAN", "rows": ["In 24 (6 O) 2.60 323 265 261 278 0.84", "In 13 (6 O, was 5 O) 2.61 -163 291 292 305 0.95", "O 79 (In2Ga) 2.93 5.94 5.91 5.43 6.18 0.26", "O 90 (In3) 2.94 5.03 4.88 4.45 5.16 0.28", "O 85 (InZn2) 2.95 5.00 3.86 3.60 -4.10 0.98", "O 127 (InGa2) 3.03 4.92 4.87 4.54 5.08 0.56", "Ga 43 (4 O) 3.24 -11.5 11.8 11.9 12.3 0.84", "O 150 (Ga2Zn) 3.25 4.56 3.41 3.19 3.52 0.87", "O 154 (In4) 3.26 -1.92 -1.36 -1.18 -1.49 0.35", "O 119 (In3Zn) 3.40 3.26 3.59 3.35 3.77 0.47", "O 80 (InGaZn) 3.44 -3.14 -3.70 -3.52 -3.86 0.30", "O 75 (In3Zn) 3.72 -1.91 -2.00 -1.94 -2.08 0.62", "In 3 (4 O) 3.79 221 201 198 213 0.56", "Zn 63 (4 O) 3.83 32.1 32.4 33.1 33.0 0.42", "In 31 (6 O) 3.89 -241 -241 -239 -253 0.47", "O 142 (In3Zn) 3.90 -2.11 -1.96 -1.82 -2.11 0.11", "O 112 (In2Ga) 3.92 4.47 4.28 3.88 4.57 0.13", "O 74 (In2GaZn) 3.92 1.90 1.85 1.69 2.02 0.73"]}, "run_times": ["r²SCAN ground state, with core levels and field gradients, in VASP, 2 runs (168 to 169 atoms): 531 to 969 s each on 16 vCPUs (AMD EPYC, Intel Xeon).", "LAK ground state, with core levels and field gradients, in VASP (169 atoms): 1,027 s on 16 vCPUs (AMD EPYC).", "HSE06 ground state, with core levels and field gradients, in VASP (169 atoms): 2,432 s on 16 vCPUs (Intel Xeon)."]}